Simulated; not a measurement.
{"formula": "NiVSe4", "space_group": "P2/m", "property": "relaxed structure and formation energy", "method": {"name": "r²SCAN+rVV10", "program": "dft", "known_error": "On layered crystals in our tests, it missed measured formation enthalpies by 0.08 eV per atom and volumes by 1.9% on average. Its competing phases and elements may have used any of our builds. Put on one zero, their energies agreed within 0.13 meV per atom in nine of ten, but about one magnetic run in fifty ended in another state."}, "notes": ["A learned potential took the relaxation's first steps, and DFT finished it. No distortion of lower symmetry was looked for, except any that an order of spins or orbitals brings, so the crystal may be unstable against one.", "The hull is built from a list of measured and predicted phases of these elements, in the same method. Most of those were relaxed by a learned potential and then loosely by DFT, which in a few left the potential's cell as it was.", "In our tests the cohesive energies of 22 transition metals missed by 0.4 eV per atom on average, and a compound carries its elements' errors in proportion.", "The states at the Fermi level are averaged over about 0.1 eV.", "A label such as Se1 counts that element's sites, in the structure's order.", "The formation energy is relative to ferromagnetic fcc Ni, bcc V and trigonal Se.", "Our list of phases has no other structure of this formula, so none was compared.", "Without a U, r²SCAN+rVV10 can turn an insulating sulfide or selenide with moments into a metal, as r²SCAN did GaV₄S₈ in our tests, though most such metals had no gap in HSE06 either.", "r²SCAN+rVV10 can give a metal moments that are too large, or that the real one lacks, and can choose the wrong order."], "caution": "Some of these results are doubtful; see the notes after them.", "values": {"formation_energy_eV_per_atom": -0.532, "energy_above_hull_meV_per_atom": 70, "cohesive_energy_eV_per_atom": 3.97, "band_gap_eV": 0.0, "states_at_fermi_level_per_eV_per_atom": 0.38, "unenhanced_sommerfeld_coefficient_mJ_per_K2_per_mol_of_atoms": 0.89, "density_g_per_cm3": 5.8, "volume_Å3_per_atom": 20.3, "magnetic_order": "ferromagnetic", "kind_of_order_is_decided_in_this_method": false, "net_moment_μB_per_formula_unit": 1.38, "dimensions_of_bonding": 2, "is_polar": false, "nearest_neighbours_Å": {"Ni–Se": 2.39, "V–Se": 2.48}, "neighbours": {"Ni": "6 Se (4 at 2.39 and 2 at 2.44 Å) [NiSe₆ octahedron]", "V": "6 Se (4 at 2.48 and 2 at 2.50 Å) [VSe₆ octahedron]", "Se1": "1 Ni at 2.44 Å and 2 V at 2.48 Å", "Se2": "2 Ni at 2.39 Å and 1 V at 2.50 Å"}, "shortest_distances_of_other_pairs_Å": {"Ni–Ni": 3.41, "V–V": 3.41, "Ni–V": 3.46}, "lowest_mixture_of_other_formulas": [{"formula": "NiSe2", "space_group": "Pa-3", "share_of_atoms": 0.5, "formation_energy_eV_per_atom": -0.346, "structure_is_from": "the Materials Project"}, {"formula": "V5Se8", "space_group": "C2/m", "share_of_atoms": 0.374, "formation_energy_eV_per_atom": -0.987, "structure_is_from": "the Materials Project"}, {"formula": "V2Se9", "space_group": "C2/c", "share_of_atoms": 0.126, "formation_energy_eV_per_atom": -0.471, "structure_is_from": "the Materials Project"}], "energy_above_that_mixture_meV_per_atom": 70}, "structure": {"cell": {"a": 6.02, "b": 3.413, "c": 6.209, "beta": 107.27}, "sites": [["Ni", "1a", 0, 0, 0], ["V", "1e", 0.5, 0.5, 0], ["Se", "2m", 0.2496, 0, 0.7547], ["Se", "2n", 0.2261, 0.5, 0.2333]], "relaxed_in": "r²SCAN+rVV10", "before_relaxation": {"source": "a calculated one from the Alexandria database", "space_group": "P2/m", "cell": {"a": 6.037, "b": 3.398, "c": 6.727, "beta": 106.24}, "sites": [["Ni", "1a", 0, 0, 0], ["V", "1e", 0.5, 0.5, 0], ["Se", "2m", 0.2515, 0, 0.7711], ["Se", "2n", 0.2269, 0.5, 0.2194]]}}, "notes_on_the_results": {"notes": ["Through its 6 Se, Ni shares edges with 2 Ni and 4 V. Through its 6 Se, V shares edges with 4 Ni and 2 V.", "The strongest bonds, judged by their lengths, form layers, and the shortest contact between those is Se–Se at 3.62 Å.", "The magnetic order is undecided, since the lowest states are too close to rank with confidence."]}, "run_times": {"relaxation_and_ground_state": ["The learned potential PET-OMat, first guess at the structure, which DFT may not use (6 atoms): 11 s on 4 vCPUs (AMD EPYC).", "r²SCAN+rVV10 single point, 2 runs (6 atoms): 15 s (72 k-points, spin-polarised) and 17 s (384 k-points, light settings) on 4 vCPUs (Intel Xeon).", "r²SCAN+rVV10 single point, 24 runs (spin-polarised, light settings): from 7 s (6 atoms, 384 k-points) to 35 s (24 atoms, 96 k-points) on 16 vCPUs, summing to 5.7 min.", "r²SCAN+rVV10 relaxation, 7 runs (spin-polarised): from 17 s (6 atoms, 300 k-points, 6 steps) to 46 s (12 atoms, 384 k-points, 4 steps) on 16 vCPUs (Intel Xeon), summing to 3.6 min.", "r²SCAN+rVV10 single point with band energies (6 atoms, 768 k-points, bands at 487 k-points, spin-polarised): 33 s on 16 vCPUs (Intel Xeon).", "Together these used 2.7 vCPU-hours."]}}